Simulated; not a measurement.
{"formula": "Cu2SiS3", "space_group": "Imm2", "property": "Seebeck coefficient against doping and temperature", "of": {"carriers": "holes"}, "method": {"name": "Boltzmann equation at a constant relaxation time, on HSE06's bands with spin–orbit coupling, as our own script fitted them to its levels and r²SCAN's", "program": "The DFT code and BoltzTraP2 26.3.1", "known_error": "In our tests on 16 doped crystals with gaps under 1 eV in r²SCAN, it missed 66 measured coefficients by 20 μV/K in the median, and nine in ten by under 70."}, "notes": ["BoltzTraP2 interpolated the bands from 309 k-points that symmetry leaves distinct, and misses further points near the edges by about 1 meV.", "Each mass is that of one parabolic band with as many holes and the same conductivity or Seebeck coefficient. Those are of the holes alone, and count the undoped crystal's own among them.", "While one sign of carrier conducts, the coefficient depends on how the relaxation time changes with energy, and not on its length. The second set of values has scattering in proportion to the density of states, which in doped crystals missed measurements by more, nearly always falling short, and sometimes had the wrong sign.", "The highest power factor is sought among the dopings of 10¹⁷ to 10²¹ per cm³ that give the coefficient the carriers' own sign, and leave the Fermi level within 0.5 eV of the gap.", "Doping only moves the Fermi level in the static crystal's bands, which is crude at 10²¹ per cm³. Phonon drag and polarons are left out, and whether the crystal can be so doped or so heated isn't calculated.", "The remaining notes are on the crystal's structure and ground state.", "r²SCAN puts Cu's and Ag's filled d levels too high, so such a compound's gap is typically 0.6 to 1.1 eV too narrow, and can close."], "caution": "Some of these results are doubtful; see the notes after them.", "values": {"net_doping_per_cm3": [1e+18, 1e+19, 1e+20, 1e+21], "seebeck_coefficient_microvolt_per_K": {"300 K": [586, 388, 190, 33], "600 K": [645, 447, 249, 68], "900 K": [604, 483, 286, 100]}, "seebeck_coefficient_with_scattering_by_density_of_states_microvolt_per_K": {"300 K": [566, 368, 177, 19], "600 K": [627, 429, 231, 42], "900 K": [532, 458, 260, 64]}, "seebeck_coefficient_by_axis_microvolt_per_K": {"a": {"300 K": [584, 386, 189, 32], "600 K": [643, 444, 246, 64], "900 K": [590, 479, 282, 94]}, "b": {"300 K": [600, 402, 210, 50], "600 K": [678, 481, 284, 113], "900 K": [456, 544, 352, 188]}, "c": {"300 K": [593, 394, 196, 36], "600 K": [651, 452, 254, 73], "900 K": [672, 489, 291, 106]}}, "conductivity_over_relaxation_time_1e18_per_ohm_m_s": {"300 K": [0.033, 0.33, 3.4, 27], "600 K": [0.032, 0.32, 3.1, 26], "900 K": [0.031, 0.29, 2.9, 24]}, "conductivity_over_relaxation_time_by_axis_1e18_per_ohm_m_s": {"a": {"300 K": [0.078, 0.78, 7.8, 61], "600 K": [0.073, 0.73, 7.2, 58], "900 K": [0.071, 0.65, 6.4, 52]}, "b": {"300 K": [0.0017, 0.017, 0.17, 2.2], "600 K": [0.0019, 0.019, 0.2, 2.3], "900 K": [0.0027, 0.022, 0.22, 2.6]}, "c": {"300 K": [0.021, 0.21, 2.1, 19], "600 K": [0.02, 0.2, 2.0, 18], "900 K": [0.02, 0.19, 1.9, 17]}}, "undoped_seebeck_coefficient_microvolt_per_K": {"600 K": -344, "900 K": -269}, "undoped_seebeck_coefficient_with_scattering_by_density_of_states_microvolt_per_K": {"600 K": -624, "900 K": -418}, "undoped_seebeck_coefficient_by_axis_microvolt_per_K": {"a": {"600 K": -389, "900 K": -320}, "b": {"600 K": -928, "900 K": -593}, "c": {"600 K": 586, "900 K": 425}}, "undoped_conductivity_over_relaxation_time_1e18_per_ohm_m_s": {"600 K": 0.00021, "900 K": 0.014}, "undoped_conductivity_over_relaxation_time_by_axis_1e18_per_ohm_m_s": {"a": {"600 K": 0.0005, "900 K": 0.034}, "b": {"600 K": 5.8e-05, "900 K": 0.0033}, "c": {"600 K": 6.1e-05, "900 K": 0.0041}}, "undoped_carriers_of_each_sign_per_cm3": {"600 K": 2200000000000000.0, "900 K": 1.6e+17}, "fermi_level_below_the_valence_band_top_eV": {"300 K": [-0.12, -0.06, 0.01, 0.2], "600 K": [-0.28, -0.16, -0.03, 0.19], "900 K": [-0.46, -0.28, -0.09, 0.17]}, "conductivity_mass_in_electron_masses": {"300 K": [0.84, 0.84, 0.84, 1.0], "600 K": [0.89, 0.89, 0.9, 1.1], "900 K": [0.97, 0.97, 0.99, 1.2]}, "seebeck_mass_in_electron_masses": {"300 K": [2.1, 2.0, 1.9, 1.1], "600 K": [1.6, 1.6, 1.6, 1.2], "900 K": [1.4, 1.4, 1.4, 1.2]}, "highest_power_factor_over_relaxation_time_1e10_W_per_m_K2_s": {"300 K": 12, "600 K": 22, "900 K": 31}, "doping_at_that_power_factor_per_cm3": {"300 K": 1e+20, "600 K": 2e+20, "900 K": 4e+20}, "seebeck_coefficient_at_that_power_factor_microvolt_per_K": {"300 K": 168, "600 K": 174, "900 K": 176}, "gap_of_these_bands_eV": 1.14}, "structure": {"cell": {"a": 3.634, "b": 10.918, "c": 5.274}, "sites": [["Cu", "4d", 0, 0.3368, 0], ["Si", "2a", 0, 0, 0.032], ["S", "2b", 0, 0.5, 0.2756], ["S", "4d", 0, 0.1629, 0.242]], "relaxed_in": "r²SCAN", "starting_structure": "a calculated one from the Open Quantum Materials Database"}, "ground_state": {"method": "r²SCAN", "program": "dft", "energy_above_hull_meV_per_atom": 17, "magnetic_order": "none"}, "notes_on_the_results": {"notes": ["The bands are r²SCAN's, corrected by a fit to HSE06's own levels at 61 k-points. Near the edges the fit misses a point that is left out of it by about 1 meV, on average.", "The bands have a gap of 1.14 eV, against a gap of 0.41 eV in r²SCAN with spin–orbit coupling.", "Within 0.3 eV of their top, the valence bands have maxima at the zone-boundary point k = (0, 1, 0) (one valley). Here k is in the reciprocal axes of the conventional cell. Valleys with a barrier of under 15 meV between them count as one.", "The undoped crystal's own electrons and holes change the coefficient by 10 μV/K or more up to 10¹⁸ per cm³ at 900 K, and the second set's often at heavier doping and lower temperature too. Those values hang on the gap, and on giving electrons and holes the same relaxation time.", "The undoped values hang on the gap, and the coefficient above all on the assumption that electrons and holes have the same relaxation time. At 600 K they hold only for a perfect crystal, since a real one's defects can outnumber so few carriers. At 600 K the coefficient can be tens of μV/K off, since the sums count no state over 18 kT from the Fermi level. At 300 K the gap is too wide for the sums to give them.", "The values without an axis are for grains of all orientations side by side. It can conduct under 5% as well along b as it does at best, so the coefficient there is of little use, and a few carriers of the other sign can set it.", "The remaining notes are on the crystal's structure and ground state.", "Another structure of this formula, one from the Materials Project in space group Cc, lies 11 meV per atom below the crystal."]}, "run_times": {"this_property": ["r²SCAN+SOC single point with band energies, 4 runs (6 atoms, 200 k-points): from 11 s (bands at 21 k-points) to 30 s (bands at 175 k-points) on 16 vCPUs (Intel Xeon), summing to 89 s.", "Gaussian-process model of a hybrid's correction to the bands, 3 runs: 2 s each on 4 vCPUs, summing to 6 s.", "HSE06+SOC single point with band energies, 2 runs (6 atoms, 72 k-points, light settings): 79 s (bands at 18 k-points) and 89 s (bands at 22 k-points) on 16 vCPUs (Intel Xeon).", "BoltzTraP2, band interpolation and Boltzmann transport (6 atoms, 10 bands, 309 irreducible k-points): 10 s on 4 vCPUs (AMD EPYC).", "BoltzTraP2, band interpolation and search for valleys (6 atoms, 10 bands, 309 irreducible k-points): 6 s on 4 vCPUs (AMD EPYC).", "Together these used 70 vCPU-minutes."]}}